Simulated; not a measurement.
{"fragment": "RhCl(PF3)2", "formula": "RhP2ClF6", "face": "Rh(100)", "about": "Part of a network of reactions for the thermal atomic layer deposition of Rh on itself. The slab was cut from the crystal at rev-vdW-DF2's lattice (a = 3.811 Å), and is 7.6 Å thick, with its lowest 60% of atoms held. In rev-vdW-DF2 its surface energy is 14% above that of the lowest face that was tried, (111). In rev-vdW-DF2's tests of this slab with Cl, CO and an adatom, a finer k-mesh than the energies' moved an energy of adsorption by up to 0.01 eV (0.6%), a wider cell (where the site was the same) by 0.007 eV (0.4%), and more held layers by 0.02 eV (1.1%), where the percentages are of those energies' mean size.", "method": "Plane-wave PAW DFT. rev-vdW-DF2 made the structures and vibrations, from starts that learned potentials proposed, and r²SCAN+rVV10, optB88-vdW and RPBE are single points on those structures. optB88-vdW is close kin to rev-vdW-DF2, so their agreement shows little, and RPBE has no dispersion, so it binds large fragments too weakly. A star marks what is adsorbed. Each fragment is alone in its cell on a clean face, where a film that grows is crowded and rough. Energies are electronic, with no zero-point energy unless they say so. The slab is Rh125, with its lowest 75 atoms held, in a cell of 1.82 nm² by 25 Å, with a dipole correction. Its k-mesh is 2×2 shifted for structures and 3×3 shifted for energies, which are extrapolated from a Gaussian smearing of 0.2 eV. Each energy had a search for lower electronic states. rev-vdW-DF2's also tested for a magnet, and the other methods have spin only where it found one. Free molecules and solids were relaxed in rev-vdW-DF2 too, in cells and meshes of their own, and each method has one cutoff for them and the slab. Atoms count as bonded within 1.22 times the sum of their covalent radii plus 0.1 Å, and hollows of different stacking aren't told apart. Wavenumbers are with the slab held still, so by the reduced mass the stretch of a bond to one of its atoms is too low, by up to about half where that atom is much the lighter.", "search": "The learned potential PET-MAD relaxed 112 starts, which were made by bringing the free molecule down onto the face, and as that could put its centre on the slab, 72 more that were docked. It then tried 96 changes to the lowest. Another learned potential relaxed 144 more starts. DFT relaxed 5 of the proposed structures.", "known_errors": ["Against 9 binding energies of H, O and small molecules on Ru, Rh and Ir, derived from measurements, the mean absolute error was 0.33 eV (29% of the mean size) in rev-vdW-DF2, 0.49 (43%) in r²SCAN+rVV10, 0.33 (29%) in optB88-vdW and 0.29 (25%) in RPBE. In rev-vdW-DF2, all of them were too strong. RPBE's error is mostly that of NH₃ and two alkanes, which it binds too weakly or not at all. In rev-vdW-DF2, 7 differences between them of over 0.2 eV (0.61 on average) were 25% off, and 100% had the right sign. So rev-vdW-DF2 missed our pass mark (0.2 eV and 25%, with differences under 50% off and 85% right in sign). Trends between faces are barely tested. No measured case had a halogen, a precursor or a large ligand, or was on Mo or a compound.", "In all 26 whole reactions that were checked against tabulated enthalpies (of metal halides, carbonyls and RuO₄), all four methods put the way from the gaseous precursor to the film too far uphill, by a mean 1.6 to 1.9 eV a molecule (47% to 57% of the mean size). Their spread doesn't show this error, and how it's shared among the steps is unknown.", "A random 75 early fragments were searched again, about three times as hard and from another seed. In rev-vdW-DF2 that found a state over 0.1 eV lower (3% of a mean formation energy) in 6 of them, by at most 0.8 eV. The larger ones among them had had about 50 to 65 starts on PET-MAD, where later ones have 112."], "first_starts_that_became_something_else_on_PET-MAD": {"Rh(PF3)2* + Cl*": 91, "Rh(PF3)* + PF3* + Cl*": 6, "RhCl(PF3)* + PF3*": 2}, "adsorption_energy_eV": {"reaction": "RhCl(PF3)2(g) → RhCl(PF3)2*", "rev-vdW-DF2": -3.95, "r²SCAN+rVV10": -4.56, "optB88-vdW": -4.0, "RPBE": -2.1, "range": "2.46 eV, 67% of their mean size (0.61 eV without RPBE)", "signs": "agree"}, "formation_energy_eV": {"reaction": "Rh(solid) + HCl(g) + 6 HF(g) + 2 PH3(g) → RhCl(PF3)2* + 6.5 H2(g)", "rev-vdW-DF2": -6.63, "r²SCAN+rVV10": -7.71, "optB88-vdW": -7.02, "RPBE": -4.22, "range": "3.49 eV, 55% of their mean size (1.08 eV without RPBE)", "signs": "agree"}, "desorption": {"about": "Whole, by detailed balance with an ideal gas, assuming that every collision sticks with no barrier, on 15 sites a nm². It may react sooner. The adsorbate's atoms vibrate harmonically on a rigid slab, with imaginary modes and those under 50 cm⁻¹ raised to that, which understates the entropy of what is loosely bound.", "°C": [200, 300, 400], "rev-vdW-DF2_zero_point_change_on_adsorbing_eV": -0.03, "free_energy_of_adsorption_at_10_Pa_eV": {"rev-vdW-DF2": [-2.59, -2.32, -2.05], "r²SCAN+rVV10": [-3.21, -2.93, -2.66], "optB88-vdW": [-2.65, -2.38, -2.11], "RPBE": [-0.75, -0.48, -0.21]}, "log10_rate_constant_per_s": {"rev-vdW-DF2": [-24.0, -16.8, -11.8], "r²SCAN+rVV10": [-30.5, -22.2, -16.4], "optB88-vdW": [-24.5, -17.3, -12.2], "RPBE": [-4.3, -0.6, 2.0], "range": [26.2, 21.6, 18.4], "range_without_RPBE": [6.5, 5.4, 4.6]}}, "in_rev-vdW-DF2": {"bonded": "Rh to 4 Rh; Cl to 2 Rh; P to 1 Rh", "bonds_to_the_slab_Å": {"Rh1–Rh(s)": [2.5, 2.62, 2.67, 2.76], "Cl2–Rh(s)": [2.38, 2.53], "P8–Rh(s)": [2.16]}, "own_bonds_Å": {"Rh1–Cl2": 2.66, "Rh1–P4": 2.15, "F3–P4": 1.58, "P4–F5": 1.58, "P4–F6": 1.58, "F7–P8": 1.59, "P8–F9": 1.58, "P8–F10": 1.59}, "bader_charge_e": -0.37, "bader_charges_e": {"Rh1": 0.03, "Cl2": -0.41, "F3": -0.8, "P4": 2.43, "F5": -0.8, "F6": -0.79, "F7": -0.81, "P8": 2.37, "F9": -0.8, "F10": -0.8}, "work_function_eV": {"clean": 5.37, "with_it": 5.55}, "d_band_centre_of_the_bonded_atoms_when_clean_eV": -1.69, "largest_move_of_a_slab_atom_Å": 0.23, "wavenumbers_cm-1": "20 27 34 43 53 61 70 80 92 104 128 154 173 191 194 204 225 263 327 341 342 347 485 492 764 773 794 805 813 823", "poses_and_their_eV_above_it_on_the_structures_mesh": [["Rh to 4 Rh; Cl to 2 Rh; P to 1 Rh", 0.0], ["Rh to 4 Rh; Cl to 2 Rh; P to 1 Rh", 0.17], ["Rh to 4 Rh; Cl to 1 Rh", 0.21]], "structure_Å": "Rh1 0.00 0.00 1.83; Cl2 2.32 -1.28 2.08; F3 -2.08 2.12 3.24; P4 -0.61 1.53 3.22; F5 0.17 2.91 3.24; F6 -0.51 1.20 4.76; F7 -3.20 -3.19 2.65; P8 -2.29 -1.95 2.23; F9 -3.08 -0.86 3.07; F10 -1.15 -2.23 3.31; Rh(s) -1.58 1.21 0.06; Rh(s) -1.62 -1.54 0.22; Rh(s) 1.15 1.26 0.00; Rh(s) 1.10 -1.57 0.05; Rh(s) 3.84 -1.51 0.07"}, "doubts": ["Some of these results are doubtful; see the notes after them."], "notes_on_the_results": {"doubts": ["It is 0.17 eV higher in rev-vdW-DF2 in the lowest pose found with no bond past the usual limit.", "In DFT 1 of its 5 starts didn't stay whole, and the lowest of those became Rh(PF3)2* + Cl*, so this minimum may be a high and short-lived one, whose energy is no guide to how strongly the face binds it."]}, "run_times": ["a search for a fragment's poses with the learned potential PET-MAD (135 atoms): 3,887 s on 16 vCPUs (Intel Xeon).", "relaxations with a learned potential, and not DFT (135 atoms): 17 s on one shared H100.", "rev-vdW-DF2 relaxation of a slab, 6 runs (125 to 135 atoms): 209 to 1,988 s each on 16 vCPUs (AMD EPYC, Intel Xeon).", "a run of the DFT code that needed more memory, 2 runs (125 to 135 atoms): 300 to 912 s each on 16 vCPUs (AMD EPYC, Intel Xeon).", "rev-vdW-DF2 single point on a slab, with a search for lower electronic states, 2 runs (125 to 135 atoms): 363 to 1,073 s each on 32 vCPUs (AMD EPYC, Intel Xeon).", "r²SCAN+rVV10 single point on a slab, with a search for lower electronic states, 2 runs (125 to 135 atoms): 561 to 619 s each on 16 vCPUs (Intel Xeon).", "optB88-vdW single point on a slab, with a search for lower electronic states, 2 runs (125 to 135 atoms): 149 to 151 s each on 16 vCPUs (AMD EPYC).", "RPBE single point on a slab, with a search for lower electronic states, 2 runs (125 to 135 atoms): 194 to 285 s each on 16 vCPUs (AMD EPYC, Intel Xeon).", "rev-vdW-DF2 single point on a slab, with a search for lower electronic states (125 atoms): 210 s on 16 vCPUs (Intel Xeon).", "rev-vdW-DF2 force constants of an adsorbate by finite differences in the DFT code, 2 runs (135 atoms): 1,144 to 1,220 s each on 16 vCPUs (AMD EPYC)."]}